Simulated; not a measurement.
{"formula": "Ti6C5", "space_group": "C2/m", "property": "phonon spectrum", "method": {"name": "harmonic phonons by finite displacements in r²SCAN", "program": "The DFT code for the forces and phonopy 4.13 for the interpolation, with our own scripts for the force constants and sums", "known_error": "In our tests on crystals that r²SCAN makes metals without moments, the entropy at 298 K was typically 2% from the measured one and at worst 13% too low (13 crystals), the highest optical frequency at Γ, without any longitudinal shift, typically 4% and at worst 14% (14), and the zone's boundary wasn't tested."}, "notes": ["The force constants are from frozen waves at 6 distinct wavevectors, on a superlattice that is at least 10 Å across.", "The electrons are smeared by 0.15 eV, which weakens any anomaly that comes from the Fermi surface.", "The sums over the modes are given whether or not the crystal survives to each temperature, and leave out anharmonicity, thermal expansion and the electrons' part.", "The k-points can move a metal's low modes far: in our tests a denser mesh raised one by half in one metal, and made a large imaginary one real in another.", "An instability that the Fermi surface causes between the calculated wavevectors could be missed, as could a weak one to a uniform strain.", "The Debye temperature is that of a Debye spectrum with the same mean frequency, and can lie far from the usual one, which rests on the sound waves.", "The dispersion's lines are in the reciprocal axes of the conventional cell, and run from Γ up to the wave that doubles the primitive cell. A point with * is interpolated, which is least sure for the lowest branches, and can make a real mode imaginary.", "Wavevectors q are in the reciprocal axes of the conventional cell. After ≡ comes the shortest equivalent one."], "structure": {"cell": {"a": 5.316, "b": 9.181, "c": 5.313, "beta": 109.61}, "sites": [["Ti", "4i", 0.2369, 0, 0.7637], ["Ti", "8j", 0.2389, 0.1755, 0.2455], ["C", "2a", 0, 0, 0], ["C", "4g", 0, 0.3333, 0], ["C", "4h", 0, 0.1667, 0.5]], "relaxed_in": "r²SCAN", "starting_structure": "a calculated one, made by putting other elements into a structure from the Materials Project or the Crystallography Open Database and relaxing it with the learned potential PET-OMat"}, "values": {"has_imaginary_modes": false, "highest_frequency_cm-1": 725, "optical_frequencies_at_gamma_cm-1": [260, 263, 271, 288, 291, 297, 299, 314, 315, 318, 355, 379, 388, 401, 428, 526, 544, 545, 552, 568, 582, 582, 591, 610, 621, 633, 669, 672, 679, 725], "frequencies_at_zone_boundary_cm-1": {"q = (0, 0, 1/2)": [160, 161, 203, 206, 248, 274, 287, 288, 295, 302, 308, 316, 326, 331, 355, 379, 389, 399, 520, 525, 545, 571, 571, 573, 587, 612, 614, 620, 632, 650, 655, 663, 702], "q = (1, 0, 0) ≡ (0, 1, 0)": [174, 176, 207, 214, 256, 267, 268, 270, 289, 302, 304, 312, 329, 339, 353, 357, 391, 425, 510, 525, 532, 553, 556, 576, 583, 591, 614, 618, 621, 658, 662, 676, 723], "q = (1/2, 1/2, 0)": [180, 184, 213, 219, 266, 266, 279, 285, 287, 289, 302, 305, 319, 346, 355, 375, 386, 394, 520, 532, 546, 550, 555, 578, 588, 597, 617, 635, 636, 637, 655, 658, 711], "q = (1/2, 1/2, 1/2)": [202, 209, 216, 238, 255, 258, 267, 271, 275, 288, 296, 302, 316, 345, 355, 359, 370, 430, 523, 526, 536, 540, 567, 580, 584, 591, 598, 622, 628, 638, 661, 682, 717], "q = (1, 0, 1/2) ≡ (0, 1, 1/2)": [213, 228, 229, 234, 252, 257, 268, 272, 279, 289, 289, 304, 313, 351, 356, 368, 369, 393, 524, 527, 537, 544, 567, 574, 584, 599, 614, 618, 625, 635, 662, 663, 705]}, "dispersion_cm-1": {"(ζ, 0, 0)": {"ζ = 0": [0, 0, 0, 260, 263, 271, 288, 291, 297, 299, 314, 315, 318, 355, 379, 388, 401, 428, 526, 544, 545, 552, 568, 582, 582, 591, 610, 621, 633, 669, 672, 679, 725], "ζ = 1/2*": [173, 186, 221, 235, 253, 257, 271, 273, 285, 298, 304, 310, 340, 342, 362, 365, 385, 389, 518, 530, 547, 552, 560, 574, 588, 594, 617, 626, 642, 647, 651, 656, 711], "ζ = 1": [174, 176, 207, 214, 256, 267, 268, 270, 289, 302, 304, 312, 329, 339, 353, 357, 391, 425, 510, 525, 532, 553, 556, 576, 583, 591, 614, 618, 621, 658, 662, 676, 723]}, "(0, ζ, 0)": {"ζ = 0": [0, 0, 0, 260, 263, 271, 288, 291, 297, 299, 314, 315, 318, 355, 379, 388, 401, 428, 526, 544, 545, 552, 568, 582, 582, 591, 610, 621, 633, 669, 672, 679, 725], "ζ = 1/2*": [103, 106, 160, 246, 260, 270, 274, 278, 290, 298, 301, 320, 332, 346, 358, 380, 409, 418, 518, 540, 543, 550, 560, 577, 583, 600, 608, 609, 621, 667, 675, 677, 722], "ζ = 1": [174, 176, 207, 214, 256, 267, 268, 270, 289, 302, 304, 312, 329, 339, 353, 357, 391, 425, 510, 525, 532, 553, 556, 576, 583, 591, 614, 618, 621, 658, 662, 676, 723]}, "(0, 0, ζ)": {"ζ = 0": [0, 0, 0, 260, 263, 271, 288, 291, 297, 299, 314, 315, 318, 355, 379, 388, 401, 428, 526, 544, 545, 552, 568, 582, 582, 591, 610, 621, 633, 669, 672, 679, 725], "ζ = 1/4*": [96, 98, 149, 241, 241, 278, 284, 285, 299, 302, 313, 317, 318, 352, 383, 384, 394, 401, 523, 530, 548, 560, 571, 579, 588, 590, 612, 618, 639, 663, 666, 671, 711], "ζ = 1/2": [160, 161, 203, 206, 248, 274, 287, 288, 295, 302, 308, 316, 326, 331, 355, 379, 389, 399, 520, 525, 545, 571, 571, 573, 587, 612, 614, 620, 632, 650, 655, 663, 702]}}, "density_of_states": {"bin_width_cm-1": 40, "percent_of_modes": [0, 0, 1, 1, 3, 6, 12, 13, 8, 8, 2, 0, 1, 12, 11, 9, 8, 3, 0]}, "mean_frequency_cm-1": 431, "mean_frequency_by_element_cm-1": {"Ti": 302, "C": 587}, "debye_temperature_of_the_mean_frequency_K": 828, "widest_gap_cm-1": 80, "branch_groups": [{"branches": 18, "range_cm-1": [0, 430], "kinetic_energy_percent": {"Ti": 97}}, {"branches": 14, "range_cm-1": [510, 690], "kinetic_energy_percent": {"C": 96}}, {"branches": 1, "range_cm-1": [701, 725], "kinetic_energy_percent": {"C": 97}}], "zero_point_energy_meV_per_atom": 80.2, "vibrational_free_energy_meV_per_atom": {"50 K": 80, "100 K": 80, "200 K": 75, "298 K": 65, "600 K": 0, "1000 K": -141}, "vibrational_entropy_J_per_K_mol_atoms": {"50 K": 0.2, "100 K": 1.6, "200 K": 7.2, "298 K": 13.2, "600 K": 27.5, "1000 K": 39.5}, "isochoric_heat_capacity_J_per_K_mol_atoms": {"50 K": 0.6, "100 K": 4.3, "200 K": 12.5, "298 K": 17.4, "600 K": 22.6, "1000 K": 24.1}, "isochoric_specific_heat_at_298_K_J_per_g_K": 0.551, "mean_on_site_force_constant_N_per_m": {"Ti": 278, "C": 250}, "rms_displacement_along_one_axis_at_298_K_Å": {"Ti": 0.051, "C": 0.058}, "rms_displacement_along_one_axis_at_0_K_Å": {"Ti": 0.036, "C": 0.05}, "rms_displacement_by_axis_at_298_K_Å": {"Ti": {"a": 0.051, "b": 0.05, "c": 0.051}, "C": {"a": 0.058, "b": 0.058, "c": 0.058}}}, "ground_state": {"method": "r²SCAN", "program": "dft", "energy_above_hull_meV_per_atom": 0, "magnetic_order": "none"}, "notes_on_the_results": {"notes": ["The zone's boundary is listed only where a wave doubles the cell. The softest mode there has 90% of its kinetic energy on Ti and 10% on C, and moves the atoms mostly along b."]}, "run_times": {"this_property": ["r²SCAN single point, 90 runs: from 9 s (11 atoms, 768 k-points) to 1.9 min (22 atoms, 384 k-points) on 16 vCPUs, summing to 67 min.", "phonopy, phonon spectrum and thermal properties from given force constants (11 atoms): 2 s on 4 vCPUs (AMD EPYC).", "phonopy, phonon density of states from given force constants (11 atoms): 2 s on 4 vCPUs (AMD EPYC).", "phonopy, phonon dispersion from given force constants (11 atoms): 1 s on 4 vCPUs (AMD EPYC).", "Together these used 18 vCPU-hours."]}}